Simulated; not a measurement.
{"formula": "MgNiO3", "space_group": "R-3", "property": "lattice thermal conductivity", "of": {"temperature_K": 300}, "method": {"name": "the phonons' Boltzmann equation with three-phonon, four-phonon and isotope scattering, and wave-like tunnelling between branches, on forces from r²SCAN+U", "program": "The DFT code, phono3py 4.13 and FourPhonon 1.3, with our own scripts for the force constants", "known_error": "In our test of r²SCAN near 300 K on 44 crystals that are bonded in three dimensions, it lay typically 13% above single crystals' measured values and 50% above polycrystals', and one in ten was off by a factor of 2."}, "notes": ["The crystal is taken as perfectly ordered, and any mixing of its elements on one kind of site, as in a solid solution, would usually lower the conductivity, and greatly if their masses differ widely.", "The conductivity is a mean over directions, for the perfect lattice as it is at 0 K, whether or not that survives to this temperature.", "The force constants were fitted to the forces in 142 randomly displaced supercells, with Born charges found by perturbation theory with r²SCAN+U.", "The strongest bonds set the cubic forces' share, which says little of a loosely held atom.", "The carriers' medians are weighted by the heat that each mode carries, and that of the free path needn't be the product of the other two. These medians follow whichever modes still carry the heat, so more scattering can raise them.", "Branches are counted from the lowest at each wavevector.", "The phonons' mesh has 1,089 wavevectors, and a listed mode's share of the heat is that of all its equivalent wavevectors together. The modes nearest Γ also stand for the longer waves that the mesh misses, so their shares, and those of the lowest frequencies, depend on the mesh.", "Tunnelling between branches is in the conductivity, and is left out of the shares of the heat and of the medians.", "The grains' walls are taken to scatter every phonon. The values by axis within one grain have the bulk crystal's tunnelling.", "Wavevectors q are in the reciprocal axes of the conventional cell.", "The remaining notes are on the crystal's structure and ground state.", "In a compound of low-spin Fe, Co or Ni without moments, the gap in r²SCAN+U can be too wide as well as too narrow."], "structure": {"cell": {"a": 4.879, "c": 13.52}, "sites": [["Mg", "6c", 0, 0, 0.1393], ["Ni", "6c", 0, 0, 0.3396], ["O", "18f", 0.0182, 0.3778, 0.923]], "relaxed_in": "r²SCAN+U (U = 2.4 eV on Ni)", "starting_structure": "a guess, made by putting other elements into another crystal's structure, and relaxing or resizing it with learned potentials"}, "values": {"conductivity_W_per_m_K": 25, "conductivity_by_axis_W_per_m_K": {"a": 28, "b": 28, "c": 20}, "isotopically_pure_conductivity_W_per_m_K": 26, "conductivity_in_100_nm_grains_W_per_m_K": 14, "conductivity_by_axis_within_one_100_nm_grain_W_per_m_K": {"a": 16, "b": 16, "c": 10}, "frequency_below_which_heat_is_carried_in_100_nm_grains_cm-1": {"50%": 153, "90%": 322}, "percent_of_heat_by_the_lowest_three_branches_in_100_nm_grains": 70, "lattice_thermal_diffusivity_mm2_per_s": 8.2, "isochoric_heat_capacity_MJ_per_m3_K": 3.08, "heat_carriers": {"median_free_path_nm": 67, "median_speed_km_per_s": 4.4, "median_lifetime_ps": 12, "percent_of_heat_capacity_that_carries_half_the_heat": 1.1}, "frequency_below_which_heat_is_carried_cm-1": {"50%": 112, "90%": 275}, "percent_of_heat_by_frequency_cm-1": {"0 to 50": 7, "50 to 100": 38, "100 to 150": 21, "150 to 200": 14, "200 to 250": 6, "250 to 300": 5, "300 to 350": 4, "over 350": 3}, "percent_of_heat_by_branch": {"1": 22, "2": 30, "3": 30, "4": 3, "5": 3, "6": 2, "7 to 30": 9}, "modes_that_carry_the_most_heat": [{"branch": 3, "at": "q = (1/11, 0, 0)", "equivalent_wavevectors": 6, "frequency_cm-1": 61, "speed_km_per_s": 8.4, "lifetime_ps": 85, "percent_of_heat": 9.6}, {"branch": 2, "at": "q = (1/11, 0, 0)", "equivalent_wavevectors": 6, "frequency_cm-1": 34, "speed_km_per_s": 4.7, "lifetime_ps": 110, "percent_of_heat": 4.0}, {"branch": 1, "at": "q = (0, 1/11, 1/3)", "equivalent_wavevectors": 6, "frequency_cm-1": 50, "speed_km_per_s": 4.6, "lifetime_ps": 110, "percent_of_heat": 3.5}, {"branch": 2, "at": "q = (1/11, 0, 1/3)", "equivalent_wavevectors": 6, "frequency_cm-1": 51, "speed_km_per_s": 4.6, "lifetime_ps": 82, "percent_of_heat": 2.7}, {"branch": 3, "at": "q = (0, 0, 1/3)", "equivalent_wavevectors": 2, "frequency_cm-1": 64, "speed_km_per_s": 7.6, "lifetime_ps": 59, "percent_of_heat": 2.4}, {"branch": 3, "at": "q = (1/11, 1/11, 0)", "equivalent_wavevectors": 6, "frequency_cm-1": 105, "speed_km_per_s": 8.1, "lifetime_ps": 25, "percent_of_heat": 2.1}, {"branch": 2, "at": "q = (0, 1/11, 1/3)", "equivalent_wavevectors": 6, "frequency_cm-1": 53, "speed_km_per_s": 4.7, "lifetime_ps": 43, "percent_of_heat": 1.5}, {"branch": 2, "at": "q = (1/11, 1/11, 0)", "equivalent_wavevectors": 6, "frequency_cm-1": 59, "speed_km_per_s": 4.7, "lifetime_ps": 53, "percent_of_heat": 1.5}], "heat_capacity_weighted_anharmonic_linewidth_percent_of_frequency": 0.71, "cubic_forces_at_classical_thermal_displacements_percent_of_harmonic": 12, "four_phonon_percent_of_heat_carrying_phonons_scattering": 3, "tunnelling_percent_of_conductivity": 1}, "ground_state": {"method": "r²SCAN+U", "program": "dft", "energy_above_hull_meV_per_atom": 78, "magnetic_order": "none"}, "notes_on_the_results": {"notes": ["The conductivity would be 3% higher without four-phonon scattering, and unchanged in the relaxation-time approximation.", "Our own correction for the longest sound waves, which phono3py's mesh samples poorly, gives 12% of the conductivity.", "By the fitted force constants, the lowest optical mode at Γ is 280 cm⁻¹, moving the atoms mostly along c, with 77% of its kinetic energy on Mg and 14% on Ni; and the lowest mode of the waves that double the cell, at q = (0, 0, 3/2), is 132 cm⁻¹, moving the atoms mostly perpendicular to c, with 60% of its kinetic energy on Ni and 35% on O.", "A separate calculation of its harmonic spectrum, by frozen waves, found no imaginary mode at its own wavevectors."]}, "run_times": {"this_property": ["Drawing of randomly displaced supercells: 2 s on 4 vCPUs (AMD EPYC).", "r²SCAN+U single point, 118 runs: from 12 s (30 atoms, 18 k-points) to 30 s (50 atoms, 12 k-points) on 4 vCPUs (AMD EPYC), summing to 40 min.", "r²SCAN+U single point, 28 runs: from 10 s (40 atoms, 24 k-points) to 32 s (50 atoms, 16 k-points) on 16 vCPUs, summing to 6.7 min.", "r²SCAN+U DFPT permittivity and Born charges with their ground state (10 atoms, 196 k-points, 256-point k-mesh for the field's response in a reduced basis, 840-point k-mesh for the sum of the electric susceptibility): 3.0 min on 16 vCPUs (AMD EPYC).", "phono3py and FourPhonon, phonon Boltzmann transport with three-phonon scattering and randomly sampled four-phonon processes, after a fit of force constants to given forces (10 atoms, 1,089 three-phonon q-points): 4.4 min on 16 vCPUs (AMD EPYC).", "Together these used 6.4 vCPU-hours."]}}